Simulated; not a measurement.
{"formula": "NiMoF6", "space_group": "R-3", "property": "band gap and magnetic moments under pressure", "method": {"name": "r²SCAN+U (U = 2.4 eV on Ni and 2.7 eV on Mo), from cells of slightly less and more volume with the shape and atoms relaxed, at 0 K", "program": "dft", "known_error": "In our tests of r²SCAN on nine mostly stiff crystals without moments, the gap's dE/d ln V was on average 1.0 eV from the measured one and its dE/dP 7 meV per GPa, though a soft crystal's error per GPa can be many times that, and those tests say nothing of a magnet's slopes."}, "notes": ["The remaining notes are on the crystal's structure and ground state.", "The gap in r²SCAN+U may be too narrow, but a U on Mo or W can also open a gap in a crystal that is really a metal.", "r²SCAN+U can choose the wrong magnetic order, or give one to a crystal that really has none."], "caution": "Some of these results are doubtful; see the notes after them.", "structure": {"cell": {"a": 5.046, "c": 14.029}, "sites": [["Ni", "3a", 0, 0, 0], ["Mo", "3b", 0, 0, 0.5], ["F", "18f", 0.0055, 0.3709, 0.2503]], "relaxed_in": "r²SCAN+U (U = 2.4 eV on Ni and 2.7 eV on Mo)", "starting_structure": "a guess, made by putting other elements into another crystal's structure, and relaxing or resizing it with learned potentials"}, "values": {"gap_slope_with_pressure_meV_per_GPa": -10.0, "gap_slope_with_log_volume_eV": 0.27, "least_direct_gap_slope_with_log_volume_eV": 0.07, "log_moment_slope_with_log_volume": 0.03, "hydrostatic_bulk_modulus_GPa": 26.5}, "ground_state": {"method": "r²SCAN+U", "program": "dft", "energy_above_hull_meV_per_atom": 0, "band_gap_eV": 1.95, "magnetic_order": "ferrimagnetic"}, "notes_on_the_results": {"notes": ["With 2% less and more volume (steps of 0.02 in ln V), and the shape and atoms relaxed, in the same magnetic order, the pressure changes by +0.58 and −0.47 GPa, which is a bulk modulus of 26.5 GPa. Each 1% of volume changes a by 0.52% and c by −0.03%.", "The r²SCAN+U gap changes by −5 meV when squeezed and by +5 meV when stretched, so dE/d ln V is 0.27 eV and dE/dP is −10.0 meV per GPa.", "The least direct gap changes by −1 meV when squeezed and by +1 meV when stretched, so its dE/d ln V is 0.07 eV and its dE/dP is −2.5 meV per GPa.", "The integral of the spin density's size, which is 0.48 μB per atom, changes by −0.06% when squeezed and by +0.06% when stretched, so d ln m/d ln V is 0.03.", "A slope of under 1 eV in the volume is within the method's error, so even its sign is unsure."]}, "run_times": {"this_property": ["r²SCAN+U relaxation in a fixed cell, 5 runs (8 atoms, 432 k-points, spin-polarised): from 14 s to 17 s (both of those: 4 steps) on 16 vCPUs (AMD EPYC), summing to 75 s.", "r²SCAN+U single point with band energies, 3 runs (8 atoms, 432 k-points, bands at 40 k-points, spin-polarised): 7 to 8 s each on 16 vCPUs (AMD EPYC), summing to 23 s.", "Together these used 26 vCPU-minutes."]}}